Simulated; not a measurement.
{"formula": "Ba7In2P2", "space_group": "Cmmm", "property": "plasma frequency and Fermi velocity", "method": {"name": "r²SCAN", "program": "The DFT code and BoltzTraP2 26.3.1", "known_error": "In our tests on 28 metals, its plasma frequencies missed the measured ones by 13% in the median and were mostly too high, most of all in the magnets Fe and FeSn, at 1.7 and 2.6 times the measured."}, "notes": ["BoltzTraP2 interpolated the bands from 565 irreducible k-points. The sums over the Fermi surface are at 300 K, without spin–orbit coupling. The plasma frequency is Drude's, unscreened. All electrons are taken to have one mean free path λ, which isn't calculated. Correlations that make electrons heavier are left out.", "These are the figures of the magnetic order that is given, and can change much with that order."], "caution": "The crystal's structure or ground state is in some doubt; see the notes after the results.", "values": {"plasma_frequency_eV": 1.67, "rms_fermi_velocity_1e5_m_per_s": 3.02, "resistivity_times_mean_free_path_1e-16_ohm_m2": 58.2, "lowest_plasma_frequency_eV": 1.33, "highest_plasma_frequency_eV": 2.03, "resistivity_times_mean_free_path_along_best_axis_1e-16_ohm_m2": 45.0, "resistivity_times_mean_free_path_along_worst_axis_1e-16_ohm_m2": 77.1, "spin_polarisation_of_current_percent": 21}, "structure": {"cell": {"a": 9.316, "b": 12.511, "c": 7.983}, "sites": [["Ba", "2a", 0, 0, 0], ["Ba", "4l", 0, 0.5, 0.2421], ["Ba", "8m", 0.25, 0.25, 0.2627], ["In", "4h", 0.1543, 0, 0.5], ["P", "4i", 0, 0.2863, 0]], "relaxed_in": "r²SCAN", "starting_structure": "a calculated one from the Alexandria database"}, "ground_state": {"method": "r²SCAN", "program": "dft", "energy_above_hull_meV_per_atom": 65, "magnetic_order": "ferromagnetic", "kind_of_order_is_decided_in_this_method": false}, "notes_on_the_results": {"notes": ["The plasma frequency is 2.03 eV along a, 1.59 along b and 1.33 along c, with a root mean square of 1.67.", "The resistivity times λ is 45.0 × 10⁻¹⁶ Ω m² along a, 61.2 along b and 77.1 along c, with a harmonic mean of 58.2.", "The mean plasma frequency is 1.30 eV for the majority spin and 1.05 eV for the minority spin, which add in squares. In these sums the two spins have 0.38 and 0.11 states per eV and atom, with root-mean-square velocities of 2.68 and 3.97 × 10⁵ m/s. With one relaxation time, the current's spin polarisation is 21%, in favour of the majority spin.", "The remaining notes are on the crystal's structure and ground state.", "DFT often gives a metal weak moments that the real one lacks, so this one's may not be real."]}, "run_times": {"this_property": ["r²SCAN single point with band energies, 7 runs (11 atoms, 192 k-points, spin-polarised): from 25 s (bands at 36 k-points) to 88 s (bands at 565 k-points) on 16 vCPUs, summing to 6.4 min.", "BoltzTraP2, band interpolation and Boltzmann transport, 4 runs (11 atoms, 10 bands): from 4 s (36 irreducible k-points) to 6 s (565 irreducible k-points) on 4 vCPUs (Intel Xeon), summing to 19 s.", "Together these used 1.7 vCPU-hours."]}}